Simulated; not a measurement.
{"series": "Permittivity and gap: perovskite ATiO₃ with 1 Na for A and 1 F for O in 8 formula units, in the lowest arrangement found, stress-free", "what_changes": "A", "about": "These values are gathered from the members' own records, and the series may have further members that aren't given here. A pair of members is compared in the methods that have both. The methods disagree on it if two put it in opposite orders, each by more than any stated margin, and it's otherwise too close to tell if one is within that margin. Signs are counted likewise. A percentage is null where the mean size is within the margin. Agreement between methods doesn't show that they're right.", "quantities": [{"quantity": "1000 over the mean static permittivity", "methods_and_checks": [{"for": ["Ba"], "about": "DFT in VASP at 0 K, in small ordered cells, from structures that the learned potential PET-MAD proposed. Each functional has its own relaxations. A ferroelectric cell's permittivity is that of one frozen domain. So a dopant or strain that makes it more polar can lower it here, and yet raise it at room temperature, by bringing the Curie point nearer. No such permittivity has a check against measurements. Of the checks against measurements that bear on such cells, r²SCAN+rVV10 passed 2 and missed 3, as the members' records say. It missed the check of changes with doping and alloying. A doped cell is one arrangement in one shape of cell, either of which can decide the sign of a change."}, {"for": ["Ca"], "about": "DFT in VASP at 0 K, in small ordered cells, from structures that the learned potential PET-MAD proposed. Each functional has its own relaxations. A ferroelectric cell's permittivity is that of one frozen domain. So a dopant or strain that makes it more polar can lower it here, and yet raise it at room temperature, by bringing the Curie point nearer. No such permittivity has a check against measurements. Of the checks against measurements that bear on such cells, r²SCAN+rVV10 passed 2 and missed 3, as the members' records say. It missed the check of changes with doping and alloying. A doped cell is one arrangement in one shape of cell, either of which can decide the sign of a change. Undoped CaTiO₃'s permittivity in r²SCAN+rVV10 is about 290 to 590 along its axes, against a measured 170 at room temperature (quoted by Železný and others)."}, {"for": ["Sr"], "about": "DFT in VASP at 0 K, in small ordered cells, from structures that the learned potential PET-MAD proposed. Each functional has its own relaxations. A ferroelectric cell's permittivity is that of one frozen domain. So a dopant or strain that makes it more polar can lower it here, and yet raise it at room temperature, by bringing the Curie point nearer. No such permittivity has a check against measurements. Of the checks against measurements that bear on such cells, r²SCAN+rVV10 passed 2 and missed 3, as the members' records say. It missed the check of changes with doping and alloying. A doped cell is one arrangement in one shape of cell, either of which can decide the sign of a change. Undoped SrTiO₃ is slightly ferroelectric here in r²SCAN+rVV10 and PBEsol, but not in the LDA, so a change that undoes this can raise its permittivity. The real crystal isn't polar even when cold, because of its ions' quantum motion, which is left out here."}], "agreement": {"margin": 0.3, "all methods": {"on_each_pair's_order": {"agree": 1, "disagree": 2}}}}, {"quantity": "the permittivity between fields of ±1 MV/cm along the most polarisable axis", "methods_and_checks": ["DFT in VASP at 0 K, in small ordered cells, from structures that the learned potential PET-MAD proposed. Each functional has its own relaxations. Of the checks against measurements that bear on such cells, r²SCAN+rVV10 passed none and missed 1, as the members' records say. A doped cell is one arrangement in one shape of cell, either of which can decide the sign of a change."], "agreement": {"margin": 6.3, "all methods": {"on_each_pair's_order": {"agree": 3, "disagree": 0}}}}, {"quantity": "the gap, in eV", "methods_and_checks": ["DFT in VASP at 0 K, in small ordered cells, from structures that the learned potential PET-MAD proposed. Each functional has its own relaxations, but for the hybrids and any G₀W₀, which are on the r²SCAN+rVV10 structures. Of the checks against measurements that bear on such cells, HSE06 passed 1 and missed none, as the members' records say. A doped cell is one arrangement in one shape of cell, either of which can decide the sign of a change."], "agreement": {"margin": 0.02, "all methods": {"on_each_pair's_order": {"agree": 2, "disagree": 1}}}}]}